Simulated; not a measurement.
{"formula": "CdS", "space_group": "F-43m", "property": "a dopant's or impurity's charge states, levels and formation energy", "of": {"defect": "Gd on Cd's site"}, "series": ["Guests on Cd's site in CdS (F-43m)", "Gd on Cd's site in different crystals"], "results": {"r²SCAN": {"method": {"name": "r²SCAN supercell at one k-point, searched from several starting structures in PBEsol, corrected for its size, and set against HSE06's band edges, with the energies of the states that are stable or nearly so from a larger supercell of 128 atoms, with the 4f electrons of Gd held in the core, as many as Gd³⁺ has", "program": "VASP 6.6.1 for the supercells and the alignment of the band edges, and our DFT code for the host's permittivities, gap in HSE06 and competing phases, with our own scripts for the search, the relaxations and the size correction", "known_error": "As it's run here, 16 levels of single donors were 0.12 eV from measured ones on average, or 39% of their mean depth. It gave no value for 4 more, which may be the harder ones. The tests of the method as it's run here weren't blind: the calculation, and our rules for which values count, were refined after results on those cases had been seen, though nothing was fitted to them. With earlier builds and no larger supercell, a blind test missed our pass mark on 20 donors, whose depths were 0.15 eV from measured ones on average (75% of the mean depth). Any level at which the 4f shell of Gd gains or loses an electron is missing, and so is any charge that needs one. Formation energies were checked only for 8 interstitial 3d metals in Si, and were 0.43 eV (16%) from measured ones on average, and mostly too low.", "formation_energies": "They are VASP's, all raised by 0.09 eV, which is our DFT code's difference from it on single points at a charge of +1, each with its own elements. That is because VASP's PAW files here are lighter."}, "values": {"host_band_gap_in_HSE06_eV": 2.11, "stable_charges": [1, 0], "further_charges_may_be_stable": true, "transition_levels": [{"charges": "+1/0", "rests_on": "a hydrogen-like model with r²SCAN's band mass", "above_valence_band_eV": 2.08, "below_conduction_band_eV": 0.03, "kind": "shallow donor"}], "formation_energy_with_fermi_level_at_valence_band_top_eV": {"+1": -0.89, "0": 1.19}, "formation_energy_with_fermi_level_in_mid_gap_eV": 0.17, "growth_for_these_energies": {"favours_the_defect": "most", "chemical_potentials_from_elements_at_0_K_eV": {"Gd": -3.53, "Cd": 0.0}, "in_equilibrium_with": ["elemental Cd", "solid Gd₂S₃ from the Materials Project"]}}, "bader_charges": {"method": "Bader's partition of r²SCAN's density in our DFT code, on VASP's structures and spins, in units of e. They are usually much smaller than formal charges.", "by_the_cell's_charge": {"+1": {"guest": 1.92, "atom_that_it_replaces": 0.94, "nearest_neighbours": [{"element": "S", "count": 4, "mean_charge": -1.06, "in_the_perfect_crystal": -0.94}]}}}, "second_code": {"method": "Our DFT code repeated the stable states in r²SCAN as single points on VASP's structures and spins, with its own PAW files and its own energies of the elements. It then searched each for a lower electronic state, with the spin free and the atoms held. The structures, the band edges, any change in a larger supercell and any hydrogen-like estimate are taken from the first calculation, so those aren't checked.", "formation_energy_from_the_elements_in_mid_gap": {"VASP_eV": -3.46, "dft_eV": -3.36, "difference_as_percent": 2.6}, "search_by_charge": {"+1": "It found no state more than 0.05 eV lower."}}}, "HSE06": {"method": {"name": "HSE06 supercell at one k-point, with the atoms relaxed from where r²SCAN left them after a search in PBEsol, and corrected for its size, with r²SCAN's changes of energy in a larger supercell of 128 atoms, with the 4f electrons of Gd held in the core, as many as Gd³⁺ has", "program": "Our DFT code, after the semilocal runs in VASP 6.6.1, with our own scripts for the search, the relaxations and the size correction", "known_error": "As it's run here, 19 levels of single donors were 0.10 eV from measured ones on average, or 32% of their mean depth. It gave no value for 1 more, which may be the harder ones. The tests of the method as it's run here weren't blind: the calculation, and our rules for which values count, were refined after results on those cases had been seen, though nothing was fitted to them. With an earlier build of VASP, no larger supercell and the atoms held, a blind test missed our pass mark on 20 donors, whose depths were 0.13 eV from measured ones on average (59% of the mean depth). Any level at which the 4f shell of Gd gains or loses an electron is missing, and so is any charge that needs one."}, "values": {"host_band_gap_eV": 2.11, "stable_charges": [1, 0], "further_charges_may_be_stable": true, "transition_levels": [{"charges": "+1/0", "rests_on": "a hydrogen-like model with r²SCAN's band mass", "above_valence_band_eV": 2.08, "below_conduction_band_eV": 0.03, "kind": "shallow donor"}]}}, "DD-RSH-CAM": {"method": {"name": "DD-RSH-CAM supercell at one k-point, with the atoms relaxed from where r²SCAN left them after a search in PBEsol, and corrected for its size, with r²SCAN's changes of energy in a larger supercell of 128 atoms, with the 4f electrons of Gd held in the core, as many as Gd³⁺ has", "program": "Our DFT code, after the semilocal runs in VASP 6.6.1, with our own scripts for the search, the relaxations and the size correction", "known_error": "As it's run here, 20 levels of single donors were 0.15 eV from measured ones on average, or 50% of their mean depth, and mostly too deep. The tests of the method as it's run here weren't blind: the calculation, and our rules for which values count, were refined after results on those cases had been seen, though nothing was fitted to them. With an earlier build of VASP, no larger supercell and the atoms held, a blind test missed our pass mark on 17 donors, whose depths were 0.19 eV from measured ones on average (79% of the mean depth). Any level at which the 4f shell of Gd gains or loses an electron is missing, and so is any charge that needs one."}, "values": {"host_band_gap_eV": 2.68, "stable_charges": [1, 0], "further_charges_may_be_stable": true, "transition_levels": [{"charges": "+1/0", "rests_on": "a hydrogen-like model with r²SCAN's band mass", "above_valence_band_eV": 2.65, "below_conduction_band_eV": 0.03, "kind": "shallow donor"}]}}}, "agreement": "The functionals r²SCAN, HSE06 and DD-RSH-CAM agree that this defect can turn positive (a donor level), and that it is stable at a charge of +1 and 0. A level counts here however deep it is, and needn't dope the crystal. Further charges may be stable in each. The one level that can be compared is (+1/0): r²SCAN, HSE06 and DD-RSH-CAM make it shallow by the same hydrogen-like model, and differ by under 1% of the gap. These results aren't independent: the hybrids start from r²SCAN's structures and spins, or from each other's, and try no other charge, and r²SCAN takes HSE06's band edges.", "formation_energy_from_the_elements_in_mid_gap": {"about": "The guest comes from its element at 0 K, and any atom that it replaces returns to its own, so no compound limits their chemical potentials. The Fermi level is in the middle of HSE06's gap, and each method has its own lowest charge there. The elements have r²SCAN's structures and magnetic orders in each method, but for weak moments and moves worth under 0.05 eV, and any change that r²SCAN found in a larger supercell is added in each. Unless it's noted otherwise, the r²SCAN and rev-vdW-DF2 values are VASP's, shifted by our DFT code's difference from it on single points in r²SCAN. The HSE06 value comes from the same code and supercells as its levels, with no dispersion forces. The rev-vdW-DF2 value comes from single points in VASP on r²SCAN's structures and spins, at each charge within 0.5 eV of the lowest in r²SCAN. HSE06's and rev-vdW-DF2's formation energies haven't been checked against measurements. The 4f electrons of Gd are held in the core, in the metal too, which may move all these values alike by some tenths of an eV.", "r²SCAN": {"program": "VASP, shifted towards our DFT code", "charge": 1, "energy_eV": -3.36}, "HSE06": {"program": "our DFT code", "charge": 1, "energy_eV": -3.37, "by_charge_with_fermi_level_at_valence_band_top_eV": {"+1": -4.42}}, "rev-vdW-DF2": {"program": "VASP, shifted towards our DFT code", "charge": 1, "energy_eV": -3.06}, "agreement": {"on_the_sign": "they agree", "spread_eV": 0.31, "spread_as_percent_of_the_mean_size": 9}}, "explaining_quantities": {"about": "These are for the first supercell, and the charges that came out stable, except those whose energy is only an estimate. Each functional relaxes from the last one's structure, and stops once it's predicted to gain under 8 meV more (16 in r²SCAN, after its first step), so distances may be a few hundredths of an Å off its own minimum, or still the last one's. One k-point can split bonds that should be equal, by as much as 6% for a soft centre in a narrow gap, and so a splitting of that size doesn't show a real distortion. A guest's move off its site may be false too. Orbitals are Kohn–Sham ones at the supercell's one k-point, which misses the band edges, and count from that functional's own valence-band top with no correction for the cell's charge, so they aren't transition levels. The nearest atoms needn't all be bonded.", "host_band_edges_on_r²SCAN's_structure_with_the_mean_potentials_aligned": {"r²SCAN": {"valence_band_top_eV": 0.0, "conduction_band_bottom_eV": 1.53}, "HSE06": {"valence_band_top_eV": -0.39, "conduction_band_bottom_eV": 1.72}}, "host_static_permittivity_in_r²SCAN_principal_values": [9.1, 9.1, 9.1], "r²SCAN": {"moments_and_shares": "within VASP's atomic spheres", "nearest_atoms_of_the_replaced_atom_Å": {"S": [2.54, 2.54, 2.55, 2.55]}, "by_charge": {"+1": {"no_atom_moved_in_this_functional": true, "nearest_atoms_Å": {"S": [2.62, 2.62, 2.63, 2.63]}, "guest_off_its_site_Å": 0.06, "largest_move_of_a_host_atom_Å": 0.11, "the_cell's_moment_μB": 0, "highest_filled_orbital": {"eV": -0.15, "percent_on_the_guest": 1}, "lowest_empty_orbital": {"eV": 2.4, "percent_on_the_guest": 2}}}}, "HSE06": {"moments_and_shares": "Hirshfeld's and Voronoi's, in our DFT code", "nearest_atoms_of_the_replaced_atom_Å": {"S": [2.54, 2.54, 2.55, 2.55]}, "by_charge": {"+1": {"no_atom_moved_in_this_functional": true, "nearest_atoms_Å": {"S": [2.62, 2.62, 2.63, 2.63]}, "guest_off_its_site_Å": 0.06, "largest_move_of_a_host_atom_Å": 0.11, "the_cell's_moment_μB": 0, "highest_filled_orbital": {"eV": -0.18, "percent_on_the_guest": 0}, "lowest_empty_orbital": {"eV": 3.0, "percent_on_the_guest": 1}}}}, "DD-RSH-CAM": {"moments_and_shares": "Hirshfeld's and Voronoi's, in our DFT code", "nearest_atoms_of_the_replaced_atom_Å": {"S": [2.54, 2.54, 2.55, 2.55]}, "by_charge": {"+1": {"no_atom_moved_in_this_functional": true, "nearest_atoms_Å": {"S": [2.62, 2.62, 2.63, 2.63]}, "guest_off_its_site_Å": 0.06, "largest_move_of_a_host_atom_Å": 0.11, "the_cell's_moment_μB": 0, "highest_filled_orbital": {"eV": -0.19, "percent_on_the_guest": 0}, "lowest_empty_orbital": {"eV": 3.61, "percent_on_the_guest": 2}}}}}, "structure": {"host": {"relaxed_in": "r²SCAN", "relaxed_by": "our DFT code", "cell": {"a": 5.878}, "sites": [["Cd", "4a", 0, 0, 0], ["S", "4c", 0.25, 0.25, 0.25]], "starting_structure": "a measured one from the Crystallography Open Database"}, "defect_in_r²SCAN": {"supercell_vectors_Å": [[-8.816, 0.0, 8.816], [0.0, 8.816, 8.816], [-8.816, 8.816, 0.0]], "the_16_nearest_atoms_from_the_guest_by_charge_Å": {"+1": [["S", 1.53, -1.47, -1.54], ["S", -1.54, -1.47, 1.53], ["S", 1.5, 1.57, 1.49], ["S", -1.5, 1.56, -1.5], ["Cd", 2.99, -2.92, 0.01], ["Cd", 0.02, -2.93, 2.98], ["Cd", -0.03, -2.92, -2.99], ["Cd", -2.99, -2.92, -0.03], ["Cd", 2.97, 0.05, 2.97], ["Cd", -2.98, 0.04, -2.98], ["Cd", -2.99, 0.1, 2.98], ["Cd", 2.98, 0.09, -2.99], ["Cd", 2.97, 3.04, -0.04], ["Cd", -0.03, 3.04, 2.97], ["Cd", 0.02, 3.04, -2.98], ["Cd", -2.98, 3.04, 0.02]]}}}, "notes": {"on all the methods": ["Charges from +1 to −1 were calculated, in a supercell of 54 atoms whose images lie 12.5 Å apart. There, at one mean-value k-point, away from Γ, VASP relaxed 14 defect structures with PBEsol, and then, with r²SCAN, the best at each charge that the defect held. A relaxation stops, often at its first step in the second functional, once it is predicted to gain under 4 meV more in the first or 8 meV in the second (16 after its first step), and that gain is counted. One that runs out of steps may have up to 50 meV left. The size correction (after Kumagai and Oba) uses a static permittivity of 9.1. Of the structures in PBEsol, 4 began from random distortions, at a charge of +1. Where PBEsol left other forms near the best there, the lowest few were relaxed in r²SCAN too. That stage found no clearly lower state that is counted.", "At a charge of +1, it has 4 S at 2.63 Å, where Cd had 4 S at 2.55 Å.", "The 4f electrons of Gd are held in the core, so any band edge, level or trapping that they would bring is left out. At a charge of −1 the extra electrons spread widely from each of the search's usual starting structures that settled in PBEsol, whose conduction band lies too low. So four distorted starting structures were relaxed again at a k-point where that band lies 0.78 eV higher. None gave a settled structure with those electrons localised in the gap. A DX centre isn't ruled out.", "Only the nearest neighbours are listed, so longer bonds may be left out.", "Every value leaves out spin–orbit coupling, which in r²SCAN narrows the host's gap by 0.02 eV (1%).", "The host was relaxed with its symmetry kept. On a coarser k-mesh that both codes took, VASP's gap with the supercell's PAW files differs from our DFT code's in HSE06 by −0.006 eV (−0.3%), and in DD-RSH-CAM by +0.008 eV (+0.3%).", "DD-RSH-CAM's share of exact exchange comes from the electronic permittivity in r²SCAN, and wasn't made self-consistent. Fitted to the screening in the random-phase approximation on r²SCAN's bands, its inverse range is 1.23 Å⁻¹.", "The search can still miss a lower structure. In 91 settled defects of a random sample, twelve further random starting structures at each charge that they held lowered the least energy at some Fermi level by over 0.1 eV in 11, in r²SCAN's first supercell. The median of those falls was 0.4 eV (17% of the gap), and the largest 1.9 eV. Counting unstable charges too, 27 of 424 states fell by over 0.1 eV. This record's values include no such further random structures.", "To scale any error here, 0.1 eV is 4.7% of this crystal's gap in HSE06. The tests and other runs of ours that the methods' notes cite mostly used earlier builds of the programs."], "on r²SCAN": ["Aligned by the mean electrostatic potential, HSE06's valence-band top lies 0.39 eV below r²SCAN's, and its conduction-band bottom 0.19 eV above r²SCAN's, whose gap is 1.53 eV with the supercell's settings. Unless it is said below, a deep level stays put while those edges move, so its depth changes by that edge's shift.", "With r²SCAN, VASP also relaxed the states that are stable or nearly so in a larger supercell, of 128 atoms whose images lie 16.6 Å apart, and corrected them likewise. That changed their energies by 0.00 eV at +1. The results include those changes, while the structures are the first cell's. Any other charge takes the change of the nearest one that was repeated. Counting from the valence-band top, the first cell alone gave (+1/0) shallow, about 0.027 eV from the conduction-band bottom by a hydrogen-like model.", "The level (+1/0) is shallow: no deeper state of its electron was found by a search that began in PBEsol, and a hydrogen-like model with a calculated band mass of 0.17 free-electron masses binds it by roughly 0.027 eV.", "With the Fermi level less than 0.89 eV above the valence-band top its energy is below zero, so it would form until it had pushed the Fermi level back.", "The chemical potentials rest on energies at 0 K in r²SCAN, by our DFT code, of the elements, the host and any competing phases, each relaxed within its symmetry and searched for lower magnetic states in small cells. Those phases were picked from lists of known and predicted crystals by earlier calculations and learned potentials' estimates, so one may have been missed. Unmeasured cells that seem to be only the host with a little of the guest weren't counted.", "In our DFT code's runs too the 4f electrons of Gd were held in the core, which can put a potential that is counted from the metal some tenths of an eV off."], "on HSE06": ["Our DFT code then relaxed the perfect cell and two of the defect's structures in HSE06, on the same lattice. The perfect cell's atoms hardly moved. The valence-band top is the perfect cell's highest level, moved by HSE06's step from its k-point to the true top, and the gap of 2.1 eV is HSE06's by our DFT code.", "At each structure's end our DFT code searched for a lower electronic state, with the net spin free. The atoms were held in that search, so it can miss a state that is lower only once they have moved. For the states that count it found none more than 0.03 eV lower.", "With r²SCAN, VASP also relaxed the states that are stable or nearly so in a larger supercell, of 128 atoms whose images lie 16.6 Å apart, and corrected them likewise. That changed their energies by 0.00 eV at +1. HSE06 wasn't run in that cell, and its energies at those charges are given the same changes. Any other charge takes the change of the nearest one that was repeated.", "As the Fermi level rises through the gap, the defect's charge goes from +1 to 0. (+1/0) is shallow: no deeper state of its electron was found, and a hydrogen-like model with a calculated band mass of 0.17 free-electron masses binds it by roughly 0.027 eV. No negative state was found to be stable in the gap.", "Counting from the valence-band top, the study from r²SCAN's energies, in the same gap, has (+1/0) shallow, about 0.027 eV from the conduction-band bottom by a hydrogen-like model.", "In HSE06 some of the charge is in a band at a charge of 0, so that state is left out.", "The defect's own relaxation in HSE06 gained 0.00 eV at +1.", "These further numbers aren't settled. A state at a charge of 0 isn't counted, since some of the charge is in a band. If it is counted, then by HSE06's own states, at +1 and 0, (+1/0) lies 0.65 eV inside the conduction band. The energy of so spread an electron depends on the cell. At its one k-point, the perfect crystal's lowest empty level lies 0.92 eV above the conduction-band bottom, and the electron gains up to 0.10 eV by exchange with itself.", "A shallow level's depth isn't the hybrid's own, since the model takes the mass and permittivity that the study in r²SCAN used."], "on DD-RSH-CAM": ["Our DFT code then relaxed the perfect cell and two of the defect's structures in DD-RSH-CAM, on the same lattice. The perfect cell's atoms hardly moved. The valence-band top is the perfect cell's highest level, moved by DD-RSH-CAM's step from its k-point to the true top, and the gap of 2.7 eV is DD-RSH-CAM's by our DFT code. DD-RSH-CAM's share of exact exchange falls from 100% at short range to 18% at long range, which is the inverse of the crystal's electronic permittivity, and is half way between at 0.4 Å.", "At each structure's end our DFT code searched for a lower electronic state, with the net spin free. The atoms were held in that search, so it can miss a state that is lower only once they have moved. For the states that count it found none more than 0.03 eV lower.", "With r²SCAN, VASP also relaxed the states that are stable or nearly so in a larger supercell, of 128 atoms whose images lie 16.6 Å apart, and corrected them likewise. That changed their energies by 0.00 eV at +1. DD-RSH-CAM wasn't run in that cell, and its energies at those charges are given the same changes. Any other charge takes the change of the nearest one that was repeated.", "As the Fermi level rises through the gap, the defect's charge goes from +1 to 0. (+1/0) is shallow: no deeper state of its electron was found, and a hydrogen-like model with a calculated band mass of 0.17 free-electron masses binds it by roughly 0.027 eV. No negative state was found to be stable in the gap.", "Counting from the valence-band top, the study from r²SCAN's energies, in HSE06's gap of 2.1 eV, has (+1/0) shallow, about 0.027 eV from the conduction-band bottom by a hydrogen-like model.", "In DD-RSH-CAM some of the charge is in a band at a charge of 0, so that state is left out.", "The defect's own relaxation in DD-RSH-CAM gained 0.00 eV at +1.", "These further numbers aren't settled. A state at a charge of 0 isn't counted, since some of the charge is in a band. If it is counted, then by DD-RSH-CAM's own states, at +1 and 0, (+1/0) lies 0.48 eV inside the conduction band. The energy of so spread an electron depends on the cell. At its one k-point, the perfect crystal's lowest empty level lies 0.96 eV above the conduction-band bottom, and the electron gains up to 0.29 eV by exchange with itself.", "A shallow level's depth isn't the hybrid's own, since the model takes the mass and permittivity that the study in r²SCAN used."]}, "run_times": ["HSE06 single point, with a search for lower states, in our DFT code (54 atoms): 666 s on 8 vCPUs (Intel Xeon).", "HSE06 relaxation, with a search for lower states, in our DFT code, 3 runs (54 atoms): 338 to 1,242 s each on 8 vCPUs (Intel Xeon).", "HSE06 band edges of the host in our DFT code (2 atoms): 32 s on 16 vCPUs (Intel Xeon).", "DD-RSH-CAM single point, with a search for lower states, in our DFT code (54 atoms): 626 s on 8 vCPUs (AMD EPYC).", "DD-RSH-CAM relaxation, with a search for lower states, in our DFT code, 3 runs (54 atoms): 425 to 1,172 s each on 8 vCPUs (AMD EPYC, Intel Xeon).", "DD-RSH-CAM band edges of the host in our DFT code (2 atoms): 39 s on 16 vCPUs (Intel Xeon).", "HSE06 single point of a reference in our DFT code, 2 runs (2 atoms): 19 to 38 s each on 8 vCPUs (AMD EPYC).", "r²SCAN single point, with a search for lower states, in our DFT code, 2 runs (54 atoms): 60 to 109 s each on 8 vCPUs (AMD EPYC, Intel Xeon).", "r²SCAN single point of a reference in our DFT code, 2 runs (2 atoms): 4 s each on 8 vCPUs (AMD EPYC)."]}